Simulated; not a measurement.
{"formula": "Cs4U3S10", "space_group": "Cmcm", "property": "relaxed structure and formation energy", "method": {"name": "r²SCAN+rVV10", "program": "dft", "known_error": "On compounds of Pa to Cm in our tests, with or without rVV10, it missed over 50 measured formation enthalpies by 0.07 to 0.08 eV per atom and 147 volumes by 2.2% on average. Its competing phases and elements may have used any of our builds. Put on one zero, their energies agreed within 0.13 meV per atom in nine of ten, but about one magnetic run in fifty ended in another state."}, "notes": ["A learned potential took the relaxation's first steps, and DFT finished it. No distortion of lower symmetry was looked for, except any that an order of spins or orbitals brings, so the crystal may be unstable against one.", "In our tests the cohesive energies of Th to Cm missed by up to 1 eV per atom.", "A label such as Cs1 counts that element's sites, in the structure's order.", "The formation energy is relative to bcc Cs, α-U and orthorhombic S₈.", "A partly filled 5f shell has several states in r²SCAN, and a calculation can end in one that is up to 0.1 eV per atom above the lowest, with another gap and another ranking of the magnetic orders. An order of the 5f electrons can distort a crystal far more here than it really does: in our tests it strained a cubic one by 3.5%.", "The moments on uranium are the spins alone, without the orbital moment, which opposes the spin and is usually as large or larger. The real moments on uranium, and their order, may be quite different, or they may vanish.", "Uranium has no stable isotope, so this crystal is radioactive.", "r²SCAN+rVV10 can choose the wrong magnetic order, or give one to a crystal that really has none."], "values": {"formation_energy_eV_per_atom": -1.605, "cohesive_energy_eV_per_atom": 4.66, "band_gap_eV": 0.74, "gap_is_direct": true, "least_direct_gap_eV": 0.74, "density_g_per_cm3": 5.03, "volume_Å3_per_atom": 30.39, "magnetic_order": "antiferromagnetic", "kind_of_order_is_decided_in_this_method": true, "net_moment_μB_per_formula_unit": 0.0, "dimensions_of_bonding": 3, "is_polar": false, "nearest_neighbours_Å": {"U–S": 2.44, "Cs–S": 3.54}, "neighbours": {"Cs1 and Cs4": "9 S at 3.54 to 3.69 Å", "Cs2 and Cs3": "12 S at 3.67 to 3.69 Å [CsS₁₂ cuboctahedron]", "U1 and U2": "6 S at 2.46 to 2.65 Å [US₆ octahedron]", "U3": "6 S (1 at 2.44, 4 at 2.57 and 1 at 2.59 Å) [US₆ octahedron]", "S1 and S4": "1 U at 2.44 to 2.46 Å and 5 Cs at 3.54 to 3.69 Å", "S2, S3, S5 and S6": "2 U at 2.57 to 2.65 Å (178 to 180° apart) and 4 Cs at 3.67 to 3.69 Å"}}, "structure": {"cell": {"a": 7.376, "b": 37.985, "c": 7.376}, "sites": [["Cs", "4c", 0, 0.0459, 0.25], ["Cs", "4c", 0, 0.1818, 0.25], ["Cs", "4c", 0, 0.3182, 0.25], ["Cs", "4c", 0, 0.4541, 0.25], ["U", "4c", 0, 0.6121, 0.25], ["U", "4c", 0, 0.75, 0.25], ["U", "4c", 0, 0.8874, 0.25], ["S", "4c", 0, 0.5472, 0.25], ["S", "4c", 0, 0.6815, 0.25], ["S", "4c", 0, 0.8191, 0.25], ["S", "4c", 0, 0.9516, 0.25], ["S", "8d", 0.25, 0.25, 0], ["S", "16h", 0.246, 0.1137, 0.5039]], "relaxed_in": "r²SCAN+rVV10", "before_relaxation": {"source": "a calculated one from the Alexandria database", "space_group": "I4/mmm", "cell": {"a": 5.254, "c": 38.546}, "sites": [["Cs", "4e", 0, 0, 0.2962], ["Cs", "4e", 0, 0, 0.4319], ["U", "2a", 0, 0, 0], ["U", "4e", 0, 0, 0.1368], ["S", "4c", 0, 0.5, 0], ["S", "4e", 0, 0, 0.0679], ["S", "4e", 0, 0, 0.2006], ["S", "8g", 0, 0.5, 0.1357]]}}, "notes_on_the_results": {"notes": ["The crystal's structure is within 0.1 Å of space group I4/mmm.", "The crystal's relaxation began in space group I4/mmm with 17 atoms in the primitive cell, and didn't keep that symmetry.", "Through their 6 S, U1 and U3 each share corners with 5 U (U–S–U 178 to 180°). Through its 6 S, U2 shares corners with 6 U (U–S–U 180°). That count leaves out Cs.", "No energy above the hull was calculated in this method.", "The band gap is direct, at Γ. The conduction bands are as low at the zone-boundary point k = (0, 1, 0), to within 0.01 eV. r²SCAN puts the filled 5f levels of uranium too high and the empty ones too low, so the real gap may be much wider than r²SCAN's. Here k is in the reciprocal axes of the conventional cell.", "The f electrons can settle in several states here, and a plain start needn't reach the lowest. So after a first relaxation and search of the magnetic orders, the DFT code searched for it, on coarse settings and with no symmetry imposed. The r²SCAN+rVV10 structure and order were then found again, starting from that search's orbitals. A lower state may still exist, as in a larger cell. Each search of the orbitals was also tried with a negligible U, of 10⁻⁶ eV, which can change where it ends. The crystal isn't compared with competing phases, since their orbitals weren't searched in that way. The ground state wasn't run with spin–orbit coupling, since such a run can't be started from chosen orbitals here."]}, "run_times": {"relaxation_and_ground_state": ["The learned potential PET-OMat, first guess at the structure, which DFT may not use (17 atoms): 10 s on 4 vCPUs (AMD EPYC).", "r²SCAN+rVV10 single point, 15 runs: from 4.0 min (17 atoms, 25 k-points, spin-polarised) to 27 min (34 atoms, 20 k-points, light settings) on 4 vCPUs (Intel Xeon), summing to 2.5 h.", "r²SCAN+rVV10 single point, 26 runs (spin-polarised): from 43 s (17 atoms, 81 k-points, light settings) to 22 min (68 atoms, 18 k-points, light settings) on 16 vCPUs (Intel Xeon), summing to 2.7 h.", "r²SCAN+rVV10 single point (34 atoms, 20 k-points, spin-polarised): 11 min on 8 vCPUs (Intel Xeon).", "r²SCAN+rVV10 relaxation, 3 runs (spin-polarised, 5 steps): from 3.2 min (34 atoms, 48 k-points) to 11 min (34 atoms, 20 k-points) on 16 vCPUs, summing to 18 min.", "r²SCAN+rVV10 single point, 3 runs (34 atoms, spin-polarised, light settings): from 37 s (50 k-points) to 99 s (100 k-points) on 16 vCPUs (Intel Xeon), summing to 2.9 min.", "r²SCAN+rVV10 search for the lowest filling of the orbitals, 2 runs (34 atoms, 6 k-points, spin-polarised, light settings): 4.1 to 4.9 min each on 8 vCPUs (Intel Xeon).", "r²SCAN+rVV10 search for the lowest filling of the orbitals, 3 runs (34 atoms, 6 k-points, spin-polarised, light settings): 14 to 21 min each on 4 vCPUs (Intel Xeon), summing to 53 min.", "r²SCAN+rVV10 search for the lowest filling of the orbitals (34 atoms, 6 k-points, spin-polarised, light settings): 8.2 min on 16 vCPUs (Intel Xeon).", "r²SCAN+rVV10 single point with band energies, 2 runs (34 atoms, 40 k-points, spin-polarised): 3.9 min (bands at 8 k-points) and 5.9 min (bands at 39 k-points) on 16 vCPUs (Intel Xeon).", "Together these used 70 vCPU-hours."]}}